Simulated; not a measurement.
{"formula": "BaAl2Ti2O8", "space_group": "P-3", "property": "large polarons", "method": {"name": "r²SCAN, by Fröhlich's model and Feynman's solution of it, from the band masses, the Born charges and the vibrations at Γ", "program": "dft", "known_error": "In our tests on six simple semiconductors and halides, the electrons' coupling lay within 20% of the value that follows from measurements in five (listed by Devreese, arXiv:cond-mat/0004497) and was half of it in CuCl (whose measured phonon we took from memory), and holes, edges of d or f bands and compounds of Pb, Bi or Po weren't tested."}, "notes": ["Masses are in electron masses, at the polar phonons' energy from each band edge, and α is the Fröhlich coupling. The model leaves out short-range forces, which can trap a carrier whatever its α.", "The remaining notes are on the crystal's structure and ground state.", "In a wide-gap oxide of Ti, V, Nb, Ta, Mo or W, the gap in r²SCAN is typically 0 to 15% below the measured edge of absorption, by our tests."], "values": {"electron_frohlich_coupling": null, "electron_polaron_binding_meV": null, "electron_polaron_mass_m_e": null, "hole_frohlich_coupling": 8.57, "hole_polaron_binding_meV": null, "hole_polaron_mass_m_e": null, "mean_longitudinal_polar_phonon_meV": 50}, "structure": {"cell": {"a": 5.543, "c": 7.996}, "sites": [["Ba", "1a", 0, 0, 0], ["Al", "2d", "1/3", "2/3", 0.2791], ["Ti", "2d", "1/3", "2/3", 0.716], ["O", "2d", "1/3", "2/3", 0.4961], ["O", "6g", 0.0062, 0.4122, 0.2012]], "relaxed_in": "r²SCAN", "starting_structure": "a calculated one, made by putting other elements into a structure from the Materials Project or the Crystallography Open Database and relaxing it with the learned potential PET-OMat"}, "ground_state": {"method": "r²SCAN", "program": "dft", "energy_above_hull_meV_per_atom": 60, "magnetic_order": "none"}, "notes_on_the_results": {"notes": ["ε∞ is 2.90 and ε₀ is 7.65, and 1/ε∞ − 1/ε₀, as a mean over directions, is 0.213. The longitudinal polar modes that screen most lie between 13 and 130 meV. One mean stands for them only roughly.", "Electrons, at L: by our interpolation, one of their bands is flat, or curves the other way, in some direction, so no mass is given, and the model isn't applied.", "Holes, at L: the conductivity mass is 4.7, and α uses ⟨√m⟩² = 4.8. Summed over the polar modes, α is 8.57, and with a mean phonon of 50 meV the length √(ħ/2mω) is 4.0 Å. The polaron is bound by 534 meV, and its mass is 300. With the band's anisotropy, the coupling adds to the polaron's mass, to first order, as α = 10.26 would in a round band. By direction and band, the masses run from about 2.1 to 14 or more, so one mass stands for them only roughly. The polaron's binding and mass count as no value, since so strongly coupled a carrier may well trap itself and hop, which a large polaron's model doesn't describe.", "Each band within 0.12 eV of an edge is calculated out to 0.4 Å⁻¹ from it, and interpolated smoothly between the calculated directions. The conductivity mass is from the carriers' mean squared speed in those bands, by Boltzmann's weights. Their kT is set to two fifths of the phonons' energy, so that a parabolic band's current would be carried at that energy.", "For the coupling and the range of masses, a band is taken as a parabola in each direction, which understates α and the polaron's mass where it flattens further out. Where it doesn't reach the phonons' energy, the parabola is fitted where it comes nearest to that, and is rough. In the coupling, a split-off band counts by its Boltzmann factor at 300 K, or is left out if it's over 0.04 eV away and flat in some direction. A polaron's mass is the conductivity mass times the factor that Feynman's whole solution gives for the ellipsoid that best fits its band."]}, "run_times": {"this_property": ["r²SCAN DFPT Γ-point phonons, permittivity and Born charges with their ground state (13 atoms, 48 k-points, further k-points of its own for the field's response): 76 s on 4 vCPUs (Intel Xeon 6975P-C).", "r²SCAN single point with band energies (13 atoms, 48 k-points, bands at 189 k-points): 12 s on 16 vCPUs (Intel Xeon).", "Together these used 8.3 vCPU-minutes."]}}